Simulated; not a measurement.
{"formula": "Sr2Pt2Zn3", "space_group": "C2/m", "property": "optical response and colour of a metal", "method": {"name": "r²SCAN", "program": "dft", "known_error": "In our tests on 21 metals, its reflectance near 633 nm missed the measured one by 4 percentage points in the median, but by 19 to 28 in copper, TiN and AuAl₂, and in an earlier test by 38 in VN."}, "notes": ["The spectrum is that of independent particles, without local fields or spin–orbit coupling. The free electrons' damping isn't calculated, but taken as 0.1 eV. The transitions between bands are smeared by 0.1 eV, and their lifetimes, which would smooth peaks and dips, are left out.", "A reflectance is a flat surface's at normal incidence, and the colour is that of its mirror reflection in daylight. They and ε are means over polarisations. The film is free-standing and has that mean ε, and the sunlight is AM1.5G. The sphere is far smaller than the wavelength, and a value for a range is a mean over photon energy. The dip is the lowest clear local minimum from 390 to 750 nm, and its place is only rough.", "The lowest plasmon is taken as the first energy at which ε₁ rises through zero with an ε₂ under 2, or under 5 if that zero is sharp. The strongest peak of energy loss can lie far higher. Over 8 eV ε₁ often grazes zero, so the plasmon can be many eV wide, and another zero could have counted. Its energy hasn't been tested against measurement."], "structure": {"cell": {"a": 11.006, "b": 4.135, "c": 7.491, "beta": 117.19}, "sites": [["Sr", "4i", 0.3624, 0, 0.2336], ["Pt", "4i", 0.3685, 0, 0.7966], ["Zn", "2a", 0, 0, 0], ["Zn", "4i", 0.1607, 0, 0.434]], "relaxed_in": "r²SCAN", "starting_structure": "a calculated one from the Alexandria database"}, "values": {"unscreened_plasma_energy_of_free_electrons_eV": 4.17, "least_unscreened_plasma_energy_over_polarisations_eV": 3.19, "polarisation_of_plasmon_and_onset": "in the direction in which the crystal conducts best", "lowest_plasmon_eV": 11.08, "interband_onset_eV": null, "reflectance_percent": {"450 nm": 41, "550 nm": 54, "633 nm": 59, "650 nm": 61}, "permittivity_at_633_nm": {"ε1": -8.5, "ε2": 11}, "dip_in_reflectance": {"wavelength_nm": 420, "reflectance_percent": 38}, "interband_ε2": {"0.5 eV": 49, "0.75 eV": 51, "1 eV": 48, "1.25 eV": 31, "1.5 eV": 18, "2 eV": 10, "3 eV": 7.4, "5 eV": 4.8}, "plasmonic_quality_−ε1/ε2_at_633_nm": 0.81, "colour_CIELAB": {"L*": 79, "a*": 0, "b*": 13, "C*": 13}, "sunlight_absorbed_by_an_opaque_piece_percent": 38, "daylight_through_a_10_nm_film_percent": 43, "width_of_hyperbolic_range_eV": 0.0, "absorption_of_a_small_sphere_in_water_um2_per_um3": {"400 to 700 nm": 27, "700 to 1350 nm": 6.2}, "mean_interband_ε2_from_800_to_2500_nm": 40}, "ground_state": {"method": "r²SCAN", "program": "dft", "energy_above_hull_meV_per_atom": 17, "magnetic_order": "none"}, "notes_on_the_results": {"notes": ["The free electrons' plasma energy is 4.17 eV (4.7 along b, 4.4 at 49° from c and 3.2 at 22° from a). The plasmon is given for light polarised in the direction in which the crystal conducts best. That polarisation's ε₁ first rises through zero at 0.82 eV, but with an ε₂ of 65 that is too damped to count as a plasmon. The lowest zero that is sharp, or has little loss, is the plasmon at 11.08 eV.", "Up to 8 eV, the mean ε₂ of the transitions between bands has a local peak of 7.9 at 3.2 eV. For light polarised in the direction in which the crystal conducts best, the ε₂ of the transitions between bands is already over 1 at 0.3 eV, the lowest energy that is looked at, so no onset is given. A clear window, in which it stays under 1 just above the plasmon, is looked for only where the plasmon lies under 5 eV.", "At 633 nm, by axis, ε is −17 + 13i along b, −6.1 + 12i nearly perpendicular to the ab plane and −2.0 + 6.3i at 3° from a. Depending on the polarisation, the reflectance runs from 43 to 77%, a contrast of 33 points by the unrounded values.", "The absorption of a small sphere of it in water has no strong, clear peak between 0.5 and 5 eV, but rises to 96 μm² per μm³ by 5 eV. The sphere's plasmon needs ε₁ near −3.5 and a small ε₂.", "From 2.24 eV to 8 eV, the highest that is looked at, ε₁ is negative for one polarisation and positive for another, and that is the widest of several such stretches. But to count as hyperbolic it has to be larger in size than ε₂ in both, and no such range is 0.05 eV wide. Within that stretch it comes nearest at 2.92 eV, where ε is −3.5 + 5.8i along b and 3.3 + 5.6i at 5° from a."]}, "run_times": {"this_property": ["r²SCAN single point with independent-particle optics (7 atoms, 450 k-points, 111 bands, k·p interpolation between the k-points): 2.2 min on 4 vCPUs (AMD EPYC)."]}}